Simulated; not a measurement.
{"step": "SiClI* → SiI* + Cl*", "face": "C54-TiSi₂(111)", "about": "Part of a network of reactions for the thermal atomic layer deposition of TiSi2 on itself. The slab was cut from the crystal at rev-vdW-DF2's lattice (a = 4.805, b = 8.267, c = 8.541 Å), and is 6.9 Å thick, with its lowest 42% of atoms held and Si outermost. In rev-vdW-DF2 it had the lowest surface energy of 26 endings of 9 low-index faces that aren't polar, each in its smallest cell, at chemical potentials midway between those of the film's equilibria with its two neighbouring solids. In rev-vdW-DF2's tests of this slab with Cl, CO and an adatom, a finer k-mesh than the energies' moved an energy of adsorption by up to 0.01 eV (1.1%), a wider cell (where the site was the same) by 0.006 eV (0.5%), and more held layers by 0.04 eV (3.5%), where the percentages are of those energies' mean size. The film is taken to be this form of the crystal, though it may grow in another, or be amorphous.", "method": "Plane-wave PAW DFT in our DFT code. rev-vdW-DF2 made the structures and vibrations, from starts that learned potentials proposed, and r²SCAN+rVV10, optB88-vdW and RPBE are single points on those structures. optB88-vdW is close kin to rev-vdW-DF2, so their agreement shows little, and RPBE has no dispersion, so it binds large fragments too weakly. A star marks what is adsorbed. Each fragment is alone in its cell on a clean face, where a film that grows is crowded and rough. Energies are electronic, with no zero-point energy unless they say so. The slab is Ti24Si48, with its lowest 30 atoms held, in a cell of 1.36 nm² by 22.5 Å, with a dipole correction. Its k-mesh is 2×2 shifted for structures and 3×3 for energies, which are extrapolated from a Gaussian smearing of 0.2 eV. Each energy had a search for lower electronic states. rev-vdW-DF2's also tested for a magnet, and the other methods have spin only where it found one. Wavenumbers are with the slab held still, so by the reduced mass the stretch of a bond to one of its atoms is too low, by up to about half where that atom is much the lighter. Reactants and products are each at their lowest found, and apart, from runs that aren't among those timed here. Atoms count as bonded within 1.22 times the sum of their covalent radii plus 0.1 Å, and hollows of different stacking aren't told apart.", "search": "The learned potential PET-MAD began 18 scans and 40 guesses with the bonds half made, and refined the lowest, which it also tried at 24 other places. Another learned potential climbed from 32 copies of the lowest tops. DFT tried 3 of the lowest paths, and a lower one may exist. Moves between sites and conformers are taken to be faster than the step. One calculator jumped between all these structures, which is the likely cause of any warning on its trajectory's energy.", "known_errors": ["Against 15 barriers of small molecules on Ru, Rh, Ir and NiAl, derived from measurements (three are those of functionals that match molecular beams, one of them RPBE), the mean absolute error was 0.41 eV (46% of the mean size) in rev-vdW-DF2, 0.50 (55%) in r²SCAN+rVV10, 0.35 (39%) in optB88-vdW and 0.16 (18%) in RPBE. On average rev-vdW-DF2 put the 7 from the gas 0.56 eV (77%) too low, the 5 splittings on the surface 0.29 eV (31%) too low and the 3 recombinations 0.28 eV (22%) too high. In rev-vdW-DF2, 29 differences between them of over 0.2 eV (0.87 on average) were 58% off, and 86% had the right sign. So rev-vdW-DF2 missed our pass mark (0.2 eV and 25%, with differences under 50% off and 85% right in sign). RPBE met it. Trends between faces are barely tested. No measured case had a halogen, a precursor or a large ligand, or was on Mo or a silicide.", "A random 162 steps were searched again on PET-MAD alone, about three times as hard and from another seed. In rev-vdW-DF2 its top was over 0.1 eV lower (about 14% of a typical barrier) in 24, and that much higher in 11. Only 10 of the lower ones were converged saddles that lead to the products, and those were at most 0.5 eV lower.", "As a test of the program alone, VASP made r²SCAN+rVV10 single points on the same structures for 1099 steps of smaller fragments without spin. Its barriers differed from our DFT code's by a mean 0.004 eV (0.6% of their mean size), and by at most 0.03."], "outcome": "In DFT a rough band between a minimum of the reactants and one of the products showed no saddle above both, so the top is the highest minimum on it.", "top_above_the_reactants_eV": {"rev-vdW-DF2": 0.49, "r²SCAN+rVV10": 0.6, "optB88-vdW": 0.53, "RPBE": 0.7, "range": "0.21 eV, 36% of their mean size (0.11 eV without RPBE)"}, "reaction_energy_eV": {"rev-vdW-DF2": 0.08, "r²SCAN+rVV10": 0.12, "optB88-vdW": 0.18, "RPBE": 0.17, "range": "0.10 eV, 73% of their mean size (0.10 eV without RPBE)", "signs": "agree"}, "rates": {"about": "By transition-state theory, at kT/h over the highest in free energy of the top and the two sides, with no tunnelling, diffusion or count of equivalent paths. Where two fragments meet, a constant is per site, and is to be multiplied by both coverages. The adsorbate's atoms vibrate harmonically on a rigid slab, with imaginary modes and those under 50 cm⁻¹ raised to that, which understates the entropy of what is loosely bound.", "°C": [200, 300, 400], "forward": {"rev-vdW-DF2_zero_point_change_to_the_top_eV": -0.01, "rev-vdW-DF2_prefactor_over_the_top_at_300_°C_per_s": "1.1e+13", "log10_rate_constant_per_s": {"rev-vdW-DF2": [7.8, 8.8, 9.5], "r²SCAN+rVV10": [6.6, 7.8, 8.7], "optB88-vdW": [7.3, 8.4, 9.2], "RPBE": [5.6, 7.0, 8.0], "range": [2.2, 1.8, 1.5], "range_without_RPBE": [1.2, 1.0, 0.8]}}, "backward": {"rev-vdW-DF2_zero_point_change_to_the_top_eV": 0.0, "rev-vdW-DF2_prefactor_over_the_top_at_300_°C_per_s": "1.5e+13", "log10_rate_constant_per_s": {"rev-vdW-DF2": [8.7, 9.6, 10.2], "r²SCAN+rVV10": [8.0, 9.0, 9.7], "optB88-vdW": [9.4, 10.1, 10.6], "RPBE": [7.5, 8.6, 9.3], "range": [1.9, 1.5, 1.3], "range_without_RPBE": [1.4, 1.1, 0.9]}}}, "in_rev-vdW-DF2": {"apart": {"SiClI*": "Si to 2 Si and 1 Ti", "Cl*": "Cl to 1 Si and 1 Ti", "SiI*": "Si to 3 Si and 2 Ti"}, "along_the_path": {"before": {"eV_against_the_top_on_the_structures_mesh": 0.0, "parting_Cl1–Si2_Å": 2.26, "bonded": "Cl to 1 Ti; Si to 1 Si and 1 Ti"}, "top": {"eV_against_the_top_on_the_structures_mesh": 0.0, "parting_Cl1–Si2_Å": 2.26, "bonded": "Cl to 1 Ti; Si to 1 Si and 1 Ti"}, "after": {"eV_against_the_top_on_the_structures_mesh": -0.11, "parting_Cl1–Si2_Å": 3.43, "bonded": "Cl to 1 Si and 1 Ti; Si to 2 Si and 2 Ti"}}, "at_the_top": {"bonds_to_the_slab_Å": {"Cl1–Ti(s)": [2.72], "Si2–Si(s)": [2.46], "Si2–Ti(s)": [2.52]}, "own_bonds_Å": {"Cl1–Si2": 2.26, "Si2–I3": 2.52}, "bader_charge_e": -0.45, "bader_charges_e": {"Cl1": -0.7, "Si2": 0.66, "I3": -0.41}, "work_function_eV": {"clean": 4.68, "with_it": 4.84}, "d_band_centre_of_the_bonded_atoms_when_clean_eV": 1.08, "largest_move_of_a_slab_atom_Å": 0.5, "wavenumbers_cm-1": "24 36 74 91 128 140 167 305 363", "structure_Å": "Cl1 0.00 0.00 1.67; Si2 1.71 1.16 0.75; I3 2.93 1.84 2.85; Ti(s) -0.87 0.28 -0.90; Ti(s) 2.14 1.01 -1.73; Si(s) 0.11 2.89 0.05"}}, "notes": ["Another path has a saddle in rev-vdW-DF2, at +0.06 eV from this top."], "run_times": ["a search for a fragment's poses with the learned potential PET-MAD (75 atoms): 330 s on 16 vCPUs (AMD EPYC).", "a search for a step's saddles with the learned potential PET-MAD (75 atoms): 304 s on 16 vCPUs (AMD EPYC).", "rev-vdW-DF2 search for a saddle and its ends in our DFT code, with the learned potential PET-MAD choosing the steps, 2 runs (75 atoms): 113 to 1,510 s each on 16 vCPUs (AMD EPYC).", "rev-vdW-DF2 relaxation of a slab in our DFT code (72 atoms): 25 s on 16 vCPUs (AMD EPYC).", "rev-vdW-DF2 single point on a slab in our DFT code, with a search for lower electronic states, 3 runs (72 to 75 atoms): 15 to 224 s each on 16 vCPUs (AMD EPYC).", "r²SCAN+rVV10 single point on a slab in our DFT code, with a search for lower electronic states, 2 runs (72 to 75 atoms): 68 to 144 s each on 16 vCPUs (AMD EPYC).", "optB88-vdW single point on a slab in our DFT code, with a search for lower electronic states, 2 runs (72 to 75 atoms): 23 to 51 s each on 16 vCPUs (AMD EPYC).", "RPBE single point on a slab in our DFT code, with a search for lower electronic states, 2 runs (72 to 75 atoms): 31 to 44 s each on 16 vCPUs (AMD EPYC).", "searches for saddles and their ends with a learned potential, and not DFT (75 atoms): 5 s on one shared H100.", "rev-vdW-DF2 force constants of an adsorbate by finite differences in our DFT code (75 atoms): 247 s on 16 vCPUs (AMD EPYC)."]}